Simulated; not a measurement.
{"formula": "PdNF", "space_group": "P-1", "property": "lattice thermal conductivity", "of": {"temperature_K": 300}, "method": {"name": "the phonons' Boltzmann equation by relaxation times, with three-phonon and isotope scattering but none by electrons, and wave-like tunnelling between branches, on forces from r²SCAN+rVV10", "program": "The DFT code and phono3py 4.13, with our own scripts for the force constants", "known_error": "In our tests near 300 K, some in PBEsol, crystals that were too anharmonic for this method or had imaginary modes came out at 0.3 to 4 times the measured value."}, "notes": ["The crystal is taken as perfectly ordered, and any mixing of its elements on one kind of site, as in a solid solution, would usually lower the conductivity, and greatly if their masses differ widely.", "The supercells' electrons are smeared by 0.2 eV, which weakens any anomaly that comes from the Fermi surface.", "Wavevectors q are in the reciprocal axes of the conventional cell."], "caution": "Some of these results are doubtful; see the notes after them.", "values": {"conductivity_W_per_m_K": null}, "structure": {"cell": {"a": 3.085, "b": 5.086, "c": 5.495, "alpha": 83.25, "beta": 75.62, "gamma": 78.21}, "sites": [["Pd", "2i", 0.2125, 0.2888, 0.099], ["N", "2i", 0.0389, 0.4538, 0.4086], ["F", "2i", 0.419, 0.1053, 0.7792]], "relaxed_in": "r²SCAN+rVV10", "starting_structure": "a calculated one from the Alexandria database"}, "ground_state": {"method": "r²SCAN+rVV10", "program": "dft", "energy_above_hull_meV_per_atom": 111, "magnetic_order": "none"}, "notes_on_the_results": {"notes": ["The conductivity isn't settled, since the fitted force constants give imaginary phonons, among them a long sound wave of 13i cm⁻¹ at q = (1/12, 1/12, 0) (in the Brillouin zone of P-1), with 76% of its kinetic energy on Pd, 14% on F and 10% on N, so the crystal may be unstable at 0 K in this method, though the error from the fit or the k-points can be as large in a soft mode.", "With the imaginary modes simply left out, phono3py gives 6.6 W/(m K) at 300 K, as a mean over directions, with principal values from 1.8 to 13. That is by relaxation times and tunnelling, and without four-phonon scattering. It may be far off, and counts as no value. In our test in DFT, five real crystals with modes of up to 110i cm⁻¹ came out at 0.3 to 1.9 times their measured conductivities.", "In r²SCAN+rVV10 the crystal has no gap, or one of under 0.1 eV. Heat that electrons carry, which is most of a good metal's, is left out, and so is their scattering of phonons. In our test, InAs, InSb and black phosphorus, whose calculated gaps are under 0.1 eV, came within 13% of their measured conductivities. Cu, TiC and θ-TaN came within 15% of the lattice's part in published calculations that have that scattering, but W was 4 times as high. Al was about 2 to 3.5 times as high as published even without it. TiN, HfN, TaC and NbC, which were checked for their high values, were 4 to 9 times as high as published lattice parts.", "A separate calculation of its harmonic spectrum, by frozen waves, found no imaginary mode at its own wavevectors."]}, "run_times": {"this_property": ["Drawing of randomly displaced supercells: 1 s on 4 vCPUs (Intel Xeon).", "r²SCAN+rVV10 single point, 248 runs: from 5 s (18 atoms, 4×4×4 k-mesh) to 36 s (30 atoms, 64 k-points) on 16 vCPUs, summing to 53 min.", "phono3py, harmonic phonons, after a fit of force constants to given forces (6 atoms, 2,057 q-points): 75 s on 16 vCPUs (AMD EPYC).", "phono3py, phonon Boltzmann transport by relaxation times with three-phonon scattering, after a fit of force constants to given forces (6 atoms, 2,057 q-points): 9.2 min on 16 vCPUs (AMD EPYC).", "Together these used 17 vCPU-hours."]}}